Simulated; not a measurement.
{"formula": "AcCrPuO6", "space_group": "P-31c", "property": "refractive index and optical absorption", "method": {"name": "r²SCAN by independent particles, moved to HSE06's gap, without excitons, local fields, phonons or spin–orbit coupling", "program": "dft", "known_error": "In our test on PbTe, whose gap spin–orbit coupling nearly closes, this method falsely made it a solar cell of 28% efficiency."}, "notes": ["Spin–orbit coupling, which is left out, splits a partly filled f shell, and may change the gap and this spectrum markedly.", "HSE06 can hold up moments and open a false gap in a compound that is really a metal, as many with one d electron or a mixed valence are.", "The onsets share the error of HSE06's gap. We have no test on such magnets, and in our tests on four magnetic dioxides of actinides HSE06 missed the measured gap by 0.3 eV on average.", "The remaining notes are on the crystal's structure and ground state.", "A partly filled 5f shell has several states in r²SCAN, and a calculation can end in one that is up to 0.1 eV per atom above the lowest, with another gap and another ranking of the magnetic orders.", "r²SCAN puts the filled 5f levels of plutonium too high and the empty ones too low, so the real gap may be much wider than r²SCAN's, as it was by 1.5 to 2 eV in our tests of three dioxides.", "With spin–orbit coupling a gap in r²SCAN is usually too narrow, so it needn't be nearer the real one than the gap without.", "r²SCAN can choose the wrong magnetic order, or give one to a crystal that really has none."], "caution": "Some of these results are doubtful; see the notes after them.", "values": {"refractive_index_at_long_wavelengths": 2.32, "electronic_permittivity": 5.36, "refractive_index_at_589_nm": 2.86, "refractive_index_at_589_nm_by_polarisation": {"across c": 3.13, "along c": 2.22}, "birefringence_at_long_wavelengths": 0.371, "birefringence_at_589_nm": 0.912, "abbe_number": null, "onset_of_direct_absorption_at_1_per_μm_eV": 2.0, "onset_above_band_gap_eV": 0.13, "onset_of_direct_absorption_at_10_per_μm_eV": 2.13, "direct_absorption_at_589_nm_per_μm": 7.8, "efficiency_of_an_ideal_solar_cell_0.5_μm_thick_by_direct_absorption_percent": 21.2}, "structure": {"cell": {"a": 5.321, "c": 10.864}, "sites": [["Cr", "2c", "1/3", "2/3", 0.25], ["Ac", "2b", 0, 0, 0], ["Pu", "2d", "2/3", "1/3", 0.25], ["O", "12i", 0.0154, 0.3755, 0.1473]], "relaxed_in": "r²SCAN", "starting_structure": "a calculated one from the Alexandria database"}, "ground_state": {"method": "r²SCAN", "program": "dft", "energy_above_hull_meV_per_atom": 164, "magnetic_order": "ferromagnetic", "kind_of_order_is_decided_in_this_method": false}, "notes_on_the_results": {"notes": ["Spin–orbit coupling takes much of r²SCAN's gap, so this spectrum, which lacks it, may be far from the real one.", "Every transition is moved up by 1.45 eV, which makes the least direct gap 1.98 eV, as in HSE06. The band gap in HSE06 is 1.87 eV, and without phonons nothing is absorbed between the two.", "The transition across r²SCAN's least direct gap, at Γ, is forbidden or nearly so: its Kane energy 2|p|²/m is under 0.01 eV. The first transition at that point whose mean Kane energy is 1 eV or more lies 1.25 eV higher.", "The polarisations' onsets lie close together: their spread, from where one reaches 1 per μm to where all do, is 0.04 eV.", "Up to 9 eV, the mean ε₂, smoothed by 0.1 eV, has 7 peaks, of which the lowest in energy and the most prominent are 2.7 at 2.2 eV, 3.7 at 3.1 eV, 3.8 at 5.5 eV and 5.1 at 7.4 eV.", "Light of 589 nm lies above the direct gap, so the index there is the real part of a complex one, which we haven't tested and which can change fast with the wavelength. The mean index doesn't rise from 656 nm to 486, where it is 2.65 and 2.35, so it has no Abbe number.", "Sunlight (AM1.5G) offers 17.8 mA/cm² above the band gap of 1.87 eV, of which a film 500 nm thick on a mirror, with no reflection at its front, absorbs 14.7 by direct transitions. With only the radiative loss of a perfect absorber with that gap, a film's efficiency would be 21.2%. That is as uncertain as the absorption near the edge.", "The shift exceeds the gap that it corrects, so the strength of the absorption near the edge is uncertain. Where that absorption is strong, the index is uncertain too, even at long wavelengths. In a magnet one shift for all transitions is crude, and those within an ion's own shell, which colour many such crystals, are missing. With Pu, spin–orbit coupling could lower the edge by anything from almost nothing to about 1.2 eV, and no value from this spectrum is corrected for that. If p, d or f levels of Pu form a band edge, spin–orbit coupling mixes them, which can brighten a weak or forbidden transition, though not one that parity forbids. r²SCAN misplaces the f levels of Pu, so the transitions from or to them are unreliable.", "The remaining notes are on the crystal's structure and ground state.", "The ground state's moments on plutonium are the spins alone, without the orbital moments that spin–orbit coupling brings. The real moments on plutonium, and their order, may be quite different, or they may vanish.", "The magnetic order is undecided, since the lowest states are too close to rank with confidence.", "The gap depends on the order: in r²SCAN and on the same k-points, another state, with opposed spins and no net moment, has a gap that is 0.06 eV wider."]}, "run_times": {"this_property": ["HSE06 single point with band energies, 2 runs (18 atoms, 32 k-points, bands at 2 k-points, spin-polarised): 4.0 to 4.2 min each on 32 vCPUs (Intel Xeon).", "PBEsol+U single point, 2 runs (18 atoms, 12 k-points, spin-polarised): 20 to 35 s each on 4 vCPUs (Intel Xeon).", "PBEsol+U search for the lowest filling of the orbitals (18 atoms, 12 k-points, spin-polarised, light settings): 4.5 min on 4 vCPUs (Intel Xeon).", "r²SCAN single point with independent-particle optics, 2 runs (18 atoms, 192 k-points, spin-polarised): 60 s (1 k-point for the optics, 82 empty bands) and 11 min (115 empty bands, k·p interpolation between the k-points) on 16 vCPUs (Intel Xeon).", "Together these used 7.9 vCPU-hours."]}}